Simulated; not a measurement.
{"formula": "Tl2TiI4Br2", "space_group": "C2/m", "property": "band gap", "method": {"name": "HSE06, without phonons or spin–orbit coupling, but for the values that name the coupling", "program": "dft", "known_error": "We have no test on such crystals, and in our tests on other compounds of early transition metals HSE06 was usually wider than the measured gap, mostly an edge of absorption, by 0.4 to 1.0 eV."}, "notes": ["The change that spin–orbit coupling makes to the gap is from HSE06 made self-consistent with it.", "In our tests on five halides of Tl or Pb, HSE06's gap with the coupling was 0.4 to 1.0 eV narrower than the measured one.", "Coordinates of k are in the reciprocal axes of the conventional cell."], "structure": {"cell": {"a": 12.773, "b": 7.875, "c": 7.975, "beta": 129.32}, "sites": [["Tl", "4i", 0.2481, 0, 0.7711], ["Ti", "2a", 0, 0, 0], ["I", "8j", 0.0349, 0.2468, 0.2779], ["Br", "4i", 0.2456, 0, 0.1931]], "relaxed_in": "r²SCAN+rVV10", "starting_structure": "a calculated one from the Alexandria database"}, "values": {"band_gap_eV": 1.73, "gap_type": "direct", "valence_top_at": "Γ", "conduction_bottom_at": "Γ", "least_direct_gap_eV": 1.73, "band_gap_with_spin_orbit_eV": 1.62, "gap_type_with_spin_orbit": "indirect, but nearly direct", "least_direct_gap_with_spin_orbit_eV": 1.64}, "ground_state": {"method": "r²SCAN+rVV10", "program": "dft", "energy_above_hull_meV_per_atom": 7, "band_gap_eV": 1.02, "band_gap_with_spin_orbit_eV": 0.93, "magnetic_order": "none"}, "notes_on_the_results": {"notes": ["The valence bands are as high at a point near k = (0.21, 0, 0.01), to within 0.01 eV."]}, "run_times": {"this_property": ["HSE06 single point with band energies, 2 runs (9 atoms): 10 s (16 k-points, bands at 1 k-point) and 22 s (60 k-points, bands at 5 k-points) on 16 vCPUs.", "HSE06+SOC single point with band energies (9 atoms, 16 k-points, bands at 1 k-point): 79 s on 16 vCPUs (Intel Xeon).", "Together these used 30 vCPU-minutes."]}}